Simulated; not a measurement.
{"series": "Co(CH2CHCH2)* → Co(CH2CHCH)* + H*, on the clean faces of conductors", "what_changes": "the face", "about": "These values are gathered from the members' own records, and the series may have further members that aren't given here. A pair of members is compared in the methods that have both. The methods disagree on it if two put it in opposite orders, each by more than any stated margin, and it's otherwise too close to tell if one is within that margin. Signs are counted likewise. A percentage is null where the mean size is within the margin. Agreement between methods doesn't show that they're right.", "quantities": [{"quantity": "the reaction's energy, in eV", "methods_and_checks": ["Plane-wave PAW DFT. rev-vdW-DF2 made the structures and vibrations, from starts that learned potentials proposed, and r²SCAN+rVV10, optB88-vdW and RPBE are single points on those structures. optB88-vdW is close kin to rev-vdW-DF2, so their agreement shows little, and RPBE has no dispersion, so it binds large fragments too weakly. A star marks what is adsorbed. Each fragment is alone in its cell on a clean face, where a film that grows is crowded and rough. Energies are electronic, with no zero-point energy unless they say so. Against 9 binding energies of H, O and small molecules on Ru, Rh and Ir, derived from measurements, the mean absolute error was 0.33 eV (29% of the mean size) in rev-vdW-DF2, 0.49 (43%) in r²SCAN+rVV10, 0.33 (29%) in optB88-vdW and 0.29 (25%) in RPBE. In rev-vdW-DF2, all of them were too strong. RPBE's error is mostly that of NH₃ and two alkanes, which it binds too weakly or not at all. In rev-vdW-DF2, 7 differences between them of over 0.2 eV (0.61 on average) were 25% off, and 100% had the right sign. So rev-vdW-DF2 missed our pass mark (0.2 eV and 25%, with differences under 50% off and 85% right in sign). Trends between faces are barely tested. No measured case had a halogen, a precursor or a large ligand, or was on Mo or a compound. In all 26 whole reactions that were checked against tabulated enthalpies (of metal halides, carbonyls and RuO₄), all four methods put the way from the gaseous precursor to the film too far uphill, by a mean 1.6 to 1.9 eV a molecule (47% to 57% of the mean size). Their spread doesn't show this error, and how it's shared among the steps is unknown."], "members": [{"member": "Co(0001)", "rev-vdW-DF2": -0.14, "r²SCAN+rVV10": -0.25, "optB88-vdW": -0.01, "RPBE": 0.14}, {"member": "CoAl(110)", "note": "Co(CH2CHCH2)* has a moment, but r²SCAN+rVV10 would make the whole slab a magnet. So that method ran without spin, and its energy includes rev-vdW-DF2's change with spin, of -0.08 eV. Co(CH2CHCH2)* had the program's warning on its electronic state: lower energy magnetic state. Co(CH2CHCH)* has a moment, but r²SCAN+rVV10 would make the whole slab a magnet. So that method ran without spin, and its energy includes rev-vdW-DF2's change with spin, of -0.24 eV.", "rev-vdW-DF2": -0.04, "optB88-vdW": 0.12, "RPBE": 0.35}, {"member": "CoSi(100)", "rev-vdW-DF2": 0.5, "r²SCAN+rVV10": 0.53, "optB88-vdW": 0.52, "RPBE": 0.56}, {"member": "CoSi₂(110)", "rev-vdW-DF2": 0.14, "r²SCAN+rVV10": -0.01, "optB88-vdW": 0.18, "RPBE": 0.28}, {"member": "CoSi₂(111)", "rev-vdW-DF2": 0.45, "r²SCAN+rVV10": 0.33, "optB88-vdW": 0.49, "RPBE": 0.57}]}, {"quantity": "the barrier, as the rise from the reactants to the highest of them, the top and the products, in eV", "methods_and_checks": ["Plane-wave PAW DFT. rev-vdW-DF2 made the structures and vibrations, from starts that learned potentials proposed, and r²SCAN+rVV10, optB88-vdW and RPBE are single points on those structures. optB88-vdW is close kin to rev-vdW-DF2, so their agreement shows little, and RPBE has no dispersion, so it binds large fragments too weakly. A star marks what is adsorbed. Each fragment is alone in its cell on a clean face, where a film that grows is crowded and rough. Energies are electronic, with no zero-point energy unless they say so. Against 15 barriers of small molecules on Ru, Rh, Ir and NiAl, derived from measurements (three are those of functionals that match molecular beams, one of them RPBE), the mean absolute error was 0.41 eV (46% of the mean size) in rev-vdW-DF2, 0.50 (55%) in r²SCAN+rVV10, 0.35 (39%) in optB88-vdW and 0.16 (18%) in RPBE. On average rev-vdW-DF2 put the 7 from the gas 0.56 eV (77%) too low, the 5 splittings on the surface 0.29 eV (31%) too low and the 3 recombinations 0.28 eV (22%) too high. In rev-vdW-DF2, 29 differences between them of over 0.2 eV (0.87 on average) were 58% off, and 86% had the right sign. So rev-vdW-DF2 missed our pass mark (0.2 eV and 25%, with differences under 50% off and 85% right in sign). RPBE met it. Trends between faces are barely tested. No measured case had a halogen, a precursor or a large ligand, or was on Mo or a silicide. In all 26 whole reactions that were checked against tabulated enthalpies (of metal halides, carbonyls and RuO₄), all four methods put the way from the gaseous precursor to the film too far uphill, by a mean 1.6 to 1.9 eV a molecule (47% to 57% of the mean size). Their spread doesn't show this error, and how it's shared among the steps is unknown."], "members": [{"member": "Co(0001)", "rev-vdW-DF2": 0.6, "r²SCAN+rVV10": 0.66, "optB88-vdW": 0.66, "RPBE": 0.7}, {"member": "CoAl(110)", "note": "Co(CH2CHCH2)* has a moment, but r²SCAN+rVV10 would make the whole slab a magnet. So that method ran without spin, and its energy includes rev-vdW-DF2's change with spin, of -0.08 eV. Co(CH2CHCH2)* had the program's warning on its electronic state: lower energy magnetic state. Co(CH2CHCH)* has a moment, but r²SCAN+rVV10 would make the whole slab a magnet. So that method ran without spin, and its energy includes rev-vdW-DF2's change with spin, of -0.24 eV. The top has a moment, but r²SCAN+rVV10 would make the whole slab a magnet. So that method ran without spin, and its energy includes rev-vdW-DF2's change with spin, of -0.35 eV. ", "rev-vdW-DF2": 0.47, "optB88-vdW": 0.62, "RPBE": 0.75}, {"member": "CoSi(100)", "note": "The top has a moment, but r²SCAN+rVV10 would make the whole slab a magnet. So that method ran without spin, and its energy includes rev-vdW-DF2's change with spin, of -0.01 eV.", "rev-vdW-DF2": 0.69, "r²SCAN+rVV10": 0.72, "optB88-vdW": 0.75, "RPBE": 0.73}, {"member": "CoSi₂(110)", "note": "The top moves distant atoms of the slab by up to 0.41 Å, so its energy may include a change of the face itself.", "rev-vdW-DF2": 0.71, "r²SCAN+rVV10": 0.68, "optB88-vdW": 0.81, "RPBE": 0.81}, {"member": "CoSi₂(111)", "rev-vdW-DF2": 1.24, "r²SCAN+rVV10": 1.18, "optB88-vdW": 1.31, "RPBE": 1.46}]}]}